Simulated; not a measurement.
{"series": "A molecule breaks one of a surface atom's bonds (the etchant: Br₂; the proton's relay: none; the surface: Ge(110), with one H on each top Ge atom; the site: 1; the atom's end groups: Br; the atom's bonds to the solid: 3; the kind of bond: one to the solid)", "what_changes": "the bond", "about": "These values are gathered from the members' own records, and the series may have further members that aren't given here. A pair of members is compared in the methods that have both. The methods disagree on it if two put it in opposite orders, each by more than any stated margin, and it's otherwise too close to tell if one is within that margin. Signs are counted likewise. A percentage is null where the mean size is within the margin. Agreement between methods doesn't show that they're right.", "quantities": [{"quantity": "the reaction energy, in eV", "methods_and_checks": ["Plane-wave PAW DFT on slabs in the DFT code, with no zero-point terms. A learned potential proposed the structures, r²SCAN+rVV10 converged them, and any other method is a single point on those. Where 17 saddles from the same search were set against experiments, mostly for small molecules on silicon and metals, r²SCAN+rVV10's energy from the gas was off by 0.38 eV on average (70% of their mean size), and too low in 16. Against seven measured activation energies of eliminations from silanes, halodisilanes and germanes in the gas, r²SCAN+rVV10 with zero-point terms was off by 0.18 eV on average (8%), and missed our mark on the changes between like reactions (0.28 eV off, or about 100% of their mean size). On those molecules ωB97M-V (7%) and CCSD(T) (5%) met our marks. The highest step of one atom's removal didn't predict the measured activation energies of eight whole etches of Si and SiO₂, and missed our mark. Three of those, all by halogens or their atoms, had a stage for which no path to a stable product was found, and the other five were off by 0.8 eV on average (about 80%). RPBE has no dispersion term, so can put a state that dispersion binds, as it does a large adsorbed molecule, far too high. The methods' agreement is therefore also counted without it."], "members": [{"member": "to *Ge (a back bond)", "note": "Its own record lists a doubt. A search for the etchant's first reaction there has a record of its own.", "r²SCAN+rVV10": -1.38, "HSE06-D3(BJ)": -1.37, "rev-vdW-DF2": -1.32, "RPBE": -0.68, "ωB97M-V": -1.3}, {"member": "to *GeH (a chain bond)", "note": "Its own record lists a doubt. A search for the etchant's first reaction there has a record of its own. It's to the lowest product found. ", "r²SCAN+rVV10": -0.75, "HSE06-D3(BJ)": -0.83, "rev-vdW-DF2": -0.6, "RPBE": 0.3}], "agreement": {"margin": 0.03, "all methods but RPBE": {"on_each_member's_sign": {"agree": 2, "disagree": 0}, "on_each_pair's_order": {"agree": 1, "disagree": 0}}, "all methods": {"on_each_member's_sign": {"agree": 1, "disagree": 1}, "on_each_pair's_order": {"agree": 1, "disagree": 0}}, "HSE06-D3(BJ) against r²SCAN+rVV10": {"on_each_member's_sign": {"agree": 2, "disagree": 0}, "on_each_pair's_order": {"agree": 1, "disagree": 0}, "mean_difference": -0.035, "mean_absolute_difference_as_percent_of_the_mean_size": 4.2, "mean_absolute_difference_in_changes_between_members_as_percent_of_their_mean_size": 14.3}, "rev-vdW-DF2 against r²SCAN+rVV10": {"on_each_member's_sign": {"agree": 2, "disagree": 0}, "on_each_pair's_order": {"agree": 1, "disagree": 0}, "mean_difference": 0.105, "mean_absolute_difference_as_percent_of_the_mean_size": 9.9, "mean_absolute_difference_in_changes_between_members_as_percent_of_their_mean_size": 14.3}, "RPBE against r²SCAN+rVV10": {"on_each_member's_sign": {"agree": 1, "disagree": 1}, "on_each_pair's_order": {"agree": 1, "disagree": 0}, "mean_difference": 0.875, "mean_absolute_difference_as_percent_of_the_mean_size": 82.2, "mean_absolute_difference_in_changes_between_members_as_percent_of_their_mean_size": 55.6}}}]}